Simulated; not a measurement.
{"material": "amorphous In₅₂Sn₄₈ oxide", "family": "amorphous oxide semiconductors", "design": {"base": "In", "second": "Sn", "second_percent": 48, "third": null, "third_percent": 0, "fourth": null, "fourth_percent": 0}, "nominal_atomic_percent": {"In": 18.98, "O": 63.5, "Sn": 17.52}, "method": "One cell of this glass, which learned potentials quenched from the melt and DFT then relaxed. One cell's values scatter about the glass's. Springs kept the hot anions from pairing. So fast a quench leaves more disorder than a real glass has, and the composition may really crystallise or unmix. VASP then calculated the cells in r²SCAN+rVV10 at one k-point, without spin. A cell counts as relaxed if no force is over 0.15 eV/Å. A learned potential proposes how the ions follow a strain or a field, and directions in which it slides are pinned. That can leave one cell's modulus a fifth too high. The moduli are Voigt's averages, an upper bound. Neighbours are counted within 1.32 times the cation's usual distance to its three nearest anions, and their means are over the cations. The mean bond length averages each kind of bond's median. The formation energy is from the elements' crystals and molecules, whose runs had their own cutoff and k-meshes, with no correction. The electrons' responses are plain r²SCAN's. ε∞ is from our DFT code, by perturbation theory on a 3×3×3 mesh, with the cells as VASP had relaxed them. The ions' part of κ is VASP's, with Born charges from a finite field at one k-point. The spectrum is VASP's, of independent electrons on a 3×3×3 mesh, with the empty bands raised by HSE06's shift. Tauc's line is fitted where α is 30,000 to 200,000 per cm, and no gap is given where it ends well below the cells' lowest transitions. The index is at 633 nm, from our DFT code's ε∞, with that spectrum's dispersion.", "check_against_measurements": {"summary": "Against measurements on dense films and bulk glasses of oxides and oxynitrides, this method's mean error, and its root-mean-square error in a change, were: density 1% low and 5% (45 cases); Young's modulus 18% low and 21% (29 cases); index 1% high and 3% (34 cases); dielectric constant κ 3% low and 37% (76 cases); Tauc gap 13% low and 23% (31 cases, and 1 with no value). Over amorphous materials of all sorts, they were 1% high and 2% for 50 bond lengths, and 1% high and 13% for 53 coordination numbers. No formation energy or thermal conductivity was compared. Those cases had ε∞ from VASP's finite field at one k-point, so the index and κ with our DFT code's ε∞ haven't been compared with measurements.", "properties": {"density": {"bar": "met", "least_change_taken_as_resolved": "12%"}, "Young's modulus": {"bar": "missed, with an error in a change of 21% (23% among films), against a bar of 11% and 64% for predicting no change", "least_change_taken_as_resolved": "26%"}, "refractive index": {"bar": "missed, with an error in a change of 4.1% among films, against a bar of 3.5% and 19% for predicting no change", "least_change_taken_as_resolved": "7%"}, "dielectric constant κ": {"bar": "missed, with an error in a change of 37% (45% among films), against a bar of 15% and 90% for predicting no change", "least_change_taken_as_resolved": "57%"}, "mean bond length": {"bar": "missed, with an error in a change of 2.7% among films, against a bar of 2% and 22% for predicting no change", "least_change_taken_as_resolved": "4%"}, "mean coordination number": {"bar": "missed, with an error in a change of 13% (15% among films), against a bar of 10% and 69% for predicting no change", "least_change_taken_as_resolved": "17%"}}}, "atoms_in_the_cell": {"In": 20, "O": 66, "Sn": 18}, "density_g_per_cm3": 6.734, "youngs_modulus_gpa": 106.595, "mean_coordination": 5.868, "mean_bond_length_angstrom": 2.125, "formation_energy_ev_per_atom": -1.752, "static_dielectric_constant": 15.361, "refractive_index": 2.165, "bulk_modulus_gpa": 110.377, "shear_modulus_gpa": 39.803, "electronic_dielectric_constant": 4.401, "hse06_gap_between_levels_at_gamma_ev": 2.053, "failures": [], "structure_from_the_learned_potential": {"cubic_cell_side_angstrom": 11.083, "positions_angstrom": {"In": [[5.619, 9.287, 10.524], [4.664, 0.758, 4.461], [2.145, 2.051, 9.872], [5.211, 2.029, 7.654], [3.104, 0.173, 1.471], [2.981, 7.747, 1.537], [2.966, 5.06, 4.194], [10.523, 7.456, 10.759], [8.855, 9.728, 2.983], [10.942, 4.648, 9.24], [7.43, 7.336, 8.644], [10.161, 1.302, 0.675], [4.329, 3.72, 1.287], [5.168, 5.255, 6.647], [1.28, 5.0, 0.999], [8.726, 1.542, 4.396], [2.475, 6.936, 7.598], [7.388, 4.132, 10.124], [6.785, 0.911, 1.572], [10.347, 2.029, 7.631]], "O": [[10.958, 1.108, 4.167], [3.388, 1.946, 0.46], [4.387, 7.644, 3.122], [0.646, 3.642, 7.612], [0.601, 9.611, 7.943], [3.752, 5.458, 8.219], [7.184, 9.897, 1.807], [1.019, 7.247, 6.232], [4.856, 4.672, 3.222], [7.089, 5.329, 5.214], [1.069, 1.196, 6.774], [5.795, 7.921, 1.06], [4.865, 9.69, 4.75], [2.617, 0.099, 9.115], [0.309, 6.627, 8.844], [2.522, 9.477, 2.777], [11.012, 2.924, 1.665], [1.961, 9.821, 5.291], [7.996, 10.673, 4.795], [8.939, 11.066, 10.603], [0.498, 9.408, 10.63], [3.35, 2.686, 8.292], [9.746, 6.649, 4.416], [2.624, 7.32, 9.842], [6.735, 2.335, 9.161], [9.5, 8.409, 9.051], [3.178, 9.013, 7.784], [8.677, 3.024, 0.348], [6.411, 1.907, 4.197], [5.39, 4.543, 10.691], [9.387, 7.897, 1.508], [1.967, 6.907, 3.667], [6.76, 5.349, 8.17], [9.106, 3.77, 8.636], [3.735, 3.949, 5.793], [7.142, 9.52, 8.922], [10.338, 5.336, 0.103], [2.43, 3.862, 2.406], [9.286, 8.806, 6.178], [1.364, 3.603, 4.851], [0.932, 0.468, 1.698], [10.782, 9.172, 3.451], [8.61, 3.412, 3.463], [7.656, 5.294, 2.1], [8.853, 0.742, 2.324], [6.816, 8.086, 6.571], [2.642, 1.09, 3.563], [7.395, 7.985, 3.512], [6.248, 3.394, 6.548], [0.965, 7.22, 1.23], [5.413, 7.548, 9.429], [10.986, 5.196, 2.658], [7.911, 6.364, 10.522], [6.19, 2.86, 1.714], [8.97, 6.265, 7.057], [3.769, 6.726, 5.747], [9.085, 0.198, 7.899], [3.538, 9.483, 0.215], [9.062, 2.693, 6.137], [6.032, 0.206, 10.758], [0.029, 1.267, 9.662], [4.982, 11.053, 2.447], [1.534, 3.983, 10.315], [6.451, 0.345, 7.368], [3.718, 1.014, 6.312], [3.375, 5.784, 0.783]], "Sn": [[8.101, 7.141, 5.289], [9.415, 4.257, 1.775], [2.288, 9.272, 9.667], [2.291, 10.723, 7.084], [8.056, 4.28, 6.916], [1.054, 10.633, 3.598], [5.73, 9.112, 2.958], [7.4, 0.464, 9.282], [11.066, 7.154, 3.094], [10.545, 7.717, 7.317], [7.57, 7.079, 1.306], [3.219, 8.341, 4.639], [7.654, 9.974, 6.678], [2.222, 2.904, 6.592], [4.27, 6.047, 10.04], [1.129, 2.483, 3.224], [10.345, 10.351, 9.29], [6.636, 3.87, 3.514]]}}, "structure_relaxed_by_dft": {"cubic_cell_side_angstrom": 11.062, "positions_angstrom": {"In": [[5.628, 9.269, 10.522], [4.654, 0.769, 4.454], [2.137, 2.046, 9.865], [5.194, 2.04, 7.642], [3.1, 0.179, 1.458], [2.982, 7.74, 1.528], [2.98, 5.069, 4.193], [10.502, 7.443, 10.742], [8.844, 9.695, 2.955], [10.93, 4.642, 9.228], [7.412, 7.326, 8.628], [10.156, 1.27, 0.679], [4.327, 3.716, 1.288], [5.166, 5.252, 6.633], [1.294, 4.998, 1.003], [8.705, 1.524, 4.389], [2.455, 6.905, 7.588], [7.383, 4.121, 10.112], [6.782, 0.91, 1.556], [10.32, 2.023, 7.62]], "O": [[10.933, 1.114, 4.154], [3.388, 1.953, 0.464], [4.378, 7.636, 3.13], [0.643, 3.639, 7.603], [0.574, 9.601, 7.896], [3.75, 5.438, 8.209], [7.162, 9.853, 1.766], [1.011, 7.226, 6.198], [4.864, 4.675, 3.218], [7.081, 5.317, 5.197], [1.054, 1.199, 6.756], [5.759, 7.876, 1.059], [4.863, 9.68, 4.766], [2.604, 0.099, 9.092], [0.325, 6.622, 8.82], [2.532, 9.465, 2.774], [11.008, 2.898, 1.668], [1.953, 9.821, 5.271], [7.949, 10.629, 4.766], [8.912, 11.033, 10.58], [0.496, 9.382, 10.59], [3.337, 2.684, 8.29], [9.717, 6.626, 4.395], [2.62, 7.302, 9.846], [6.725, 2.338, 9.144], [9.473, 8.387, 9.036], [3.154, 8.986, 7.754], [8.666, 2.993, 0.35], [6.41, 1.904, 4.194], [5.392, 4.533, 10.675], [9.365, 7.884, 1.511], [1.965, 6.901, 3.661], [6.748, 5.347, 8.159], [9.089, 3.762, 8.626], [3.74, 3.934, 5.783], [7.129, 9.508, 8.878], [10.313, 5.322, 0.103], [2.439, 3.864, 2.424], [9.245, 8.792, 6.172], [1.349, 3.635, 4.875], [0.918, 0.398, 1.646], [10.766, 9.151, 3.461], [8.612, 3.394, 3.455], [7.654, 5.278, 2.101], [8.835, 0.721, 2.322], [6.774, 8.053, 6.548], [2.619, 1.111, 3.544], [7.369, 7.962, 3.505], [6.247, 3.389, 6.535], [0.961, 7.215, 1.23], [5.401, 7.545, 9.408], [10.977, 5.172, 2.664], [7.892, 6.36, 10.507], [6.183, 2.856, 1.71], [8.969, 6.244, 7.034], [3.762, 6.711, 5.739], [9.061, 0.201, 7.869], [3.545, 9.474, 0.209], [9.046, 2.688, 6.121], [6.013, 0.214, 10.727], [0.027, 1.261, 9.646], [4.978, 11.036, 2.448], [1.543, 3.98, 10.303], [6.416, 0.352, 7.342], [3.693, 1.015, 6.297], [3.381, 5.77, 0.795]], "Sn": [[8.081, 7.127, 5.276], [9.411, 4.234, 1.769], [2.293, 9.252, 9.648], [2.272, 10.706, 7.065], [8.049, 4.275, 6.905], [1.051, 10.622, 3.569], [5.717, 9.102, 2.968], [7.384, 0.472, 9.253], [11.053, 7.136, 3.096], [10.524, 7.708, 7.295], [7.547, 7.061, 1.313], [3.208, 8.335, 4.643], [7.602, 9.949, 6.658], [2.22, 2.904, 6.589], [4.273, 6.037, 10.028], [1.119, 2.522, 3.258], [10.316, 10.328, 9.264], [6.637, 3.862, 3.507]]}}, "run_times": ["melt and quench on the learned potential PET-MAD-S 1.6, 6 runs (96 to 104 atoms): 10,281 to 15,500 s each on 4 vCPUs (AMD EPYC).", "r²SCAN response to a field in our DFT code, 4 runs (96 to 104 atoms): 29 to 34 s each on one H100."]}